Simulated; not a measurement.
{"formula": "RuMo2S4", "space_group": "P-1", "property": "surface energy and band edges", "of": {"face": "(0 1 0)", "termination": "S, with MoS at 0.62 Å beneath it as cut"}, "method": {"name": "r²SCAN on a slab, with HSE06 for the band edges that are marked so", "program": "dft", "known_error": "In our tests on ten faces, ionisation energies were on average 0.4 eV off in HSE06 and 0.8 in r²SCAN, and up to 1.1 and 1.7 too low (MgO), and seven faces' affinities 0.3 and 0.4 eV off on average, and up to 0.9 and 1.2; the surface energy is untested."}, "notes": ["The cut breaks 4.7 Mo–S (2.52 Å) bonds per nm², besides 2.4 Mo–Mo (3.34 Å) contacts, for the two new faces together.", "The slab is bare and stoichiometric. A learned potential (PET-OMat) chose its cut and starting positions, from which r²SCAN relaxed it, with its middle held. A reconstruction may have been missed."], "values": {"surface_energy_J_per_m2": 0.37, "ionisation_energy_eV": 5.24, "electron_affinity_eV": 4.56, "ionisation_energy_hse06_eV": 5.43, "electron_affinity_hse06_eV": 4.35, "gap_at_face_eV": 0.68, "tensile_surface_stress_averaged_over_directions_N_per_m": 0.2, "outer_atoms_move_out_from_slab_middle_A": {"S": 0.04}}, "structure": {"cell": {"a": 6.477, "b": 6.471, "c": 6.571, "alpha": 94.48, "beta": 91.82, "gamma": 93.96}, "sites": [["Ru", "2i", 0.0918, 0.4474, 0.2662], ["Mo", "2i", 0.0442, 0.2298, 0.9043], ["Mo", "2i", 0.2697, 0.5887, 0.9448], ["S", "2i", 0.1222, 0.8674, 0.7773], ["S", "2i", 0.2101, 0.3819, 0.6205], ["S", "2i", 0.2814, 0.7726, 0.279], ["S", "2i", 0.3661, 0.276, 0.1142]], "relaxed_in": "r²SCAN", "starting_structure": "a guess, made by putting other elements into another crystal's structure, and relaxing or resizing it with learned potentials", "slab": {"atoms": 42, "thickness_A": 19.3, "surface_cell": {"a": 6.48, "b": 6.57, "gamma": 88.2}}}, "ground_state": {"method": "r²SCAN", "program": "dft", "energy_above_hull_meV_per_atom": 5, "magnetic_order": "none"}, "notes_on_the_results": {"notes": ["The band edges in HSE06 rest on its gap for the crystal, of 1.07 eV. In our tests on eight semiconductors of Ru or Ir, HSE06's gaps were 0.3 eV wider than measured on average, and r²SCAN's were the nearer in six.", "The remaining notes are on the crystal's structure and ground state.", "At its size, the gap in r²SCAN is typically 20 to 40% too narrow, by our tests, and can be under half the real one."]}, "run_times": {"this_property": ["The learned potential PET-OMat, first guess at the structure, which DFT may not use (14 atoms): 13 s on 4 vCPUs (Intel Xeon).", "The learned potential PET-OMat, screening and relaxations of candidate slabs, 3 runs (at most 128 atoms): from 44 s (1 face) to 3.2 min (15 faces) on 16 vCPUs, summing to 4.9 min.", "r²SCAN relaxation in a fixed cell, 6 runs (16 k-points, cell with vacuum): from 17 s (28 atoms, 5 steps) to 34 s (42 atoms, 4 steps) on 16 vCPUs (AMD EPYC), summing to 2.6 min.", "r²SCAN single point, 12 runs: from 7 s (28 atoms, 9 k-points, cell with vacuum) to 30 s (42 atoms, 25 k-points, cell with vacuum) on 16 vCPUs (AMD EPYC), summing to 3.1 min.", "r²SCAN single point with band energies, 4 runs: from 7 s (14 atoms, 90 k-points, bands at 1 k-point) to 48 s (42 atoms, 25 k-points, bands at 20 k-points, cell with vacuum) on 16 vCPUs (AMD EPYC), summing to 2.1 min.", "r²SCAN single point with band energies (14 atoms, 54 k-points, bands at 1 k-point): 8 s on 4 vCPUs (AMD EPYC).", "HSE06 single point with band energies (14 atoms, 54 k-points, bands at 1 k-point): 19 s on 16 vCPUs (AMD EPYC).", "HSE06 single point, 4 runs: from 23 s (14 atoms, 54 k-points) to 54 s (28 atoms, 9 k-points, cell with vacuum) on 16 vCPUs, summing to 2.6 min.", "Together these used 4.2 vCPU-hours.", "These runs were for 3 cuts of its faces together."]}}